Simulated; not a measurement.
{"formula": "Mn3Al9Si", "space_group": "P6_3/mmc", "property": "magnetic moments under pressure", "method": {"name": "r²SCAN, from cells of slightly less and more volume with the shape and atoms relaxed, at 0 K", "program": "dft", "known_error": "In our tests of r²SCAN on three strongly magnetic metals, the net moment's fall with pressure was within 12% of the measured one in two of them, but three times too small in YFe₂, and in 29 crystals whose d ln m/d ln V was 1 or more, another meta-GGA found no magnetic order in half, and typically differed by a factor of two in the rest."}, "notes": ["The remaining notes are on the crystal's structure and ground state.", "r²SCAN can give a metal moments that are too large, or that the real one lacks, and can choose the wrong order."], "values": {"log_moment_slope_with_log_volume": 1.83, "hydrostatic_bulk_modulus_GPa": 116}, "structure": {"cell": {"a": 7.467, "c": 7.682}, "sites": [["Mn", "6h", 0.1166, 0.2332, 0.25], ["Al", "6h", 0.4573, 0.9146, 0.25], ["Al", "12k", 0.2025, 0.405, 0.5619], ["Si", "2a", 0, 0, 0]], "relaxed_in": "r²SCAN", "starting_structure": "a calculated one from the Materials Project"}, "ground_state": {"method": "r²SCAN", "program": "dft", "energy_above_hull_meV_per_atom": 0, "magnetic_order": "ferromagnetic"}, "notes_on_the_results": {"notes": ["With 2% less and more volume (steps of 0.02 in ln V), and the shape and atoms relaxed, in the same magnetic order, the pressure changes by +2.43 and −2.23 GPa, which is a bulk modulus of 116 GPa. Each 1% of volume changes a by 0.30% and c by 0.39%.", "The integral of the spin density's size, which is 0.57 μB per atom, changes by −3.75% when squeezed and by +3.56% when stretched, so d ln m/d ln V is 1.83. The net moment changes by −0.193 and +0.165 μB per formula unit."]}, "run_times": {"this_property": ["r²SCAN relaxation in a fixed cell, 5 runs (26 atoms, 7×7×7 k-mesh, spin-polarised): from 42 s (3 steps) to 88 s (2 steps) on 16 vCPUs, summing to 5.9 min."]}}